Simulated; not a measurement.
{"property": "adsorption energy", "adsorbate": "SiH3(NMe2)", "adsorbate_name": "(dimethylamino)silane", "adsorbate_formula": "C2H9NSi", "surface": "bare NiAl(110)", "series": ["Adsorption of the dimethylaminosilanes on bare NiAl(110), changing the number of amino groups", "Adsorption of the monoaminosilanes on bare NiAl(110), changing the amino group", "Adsorption of SiH3(NMe2) on bare silicides and aluminides, changing the compound"], "definition": "The energy of the slab with one adsorbate, less those of the relaxed clean slab and the free adsorbate, so that a negative one means binding. It has no zero-point, thermal or spin–orbit term.", "method": "Plane-wave PAW DFT, with a dipole correction and Gaussian smearing of 0.2 eV, extrapolated to none. r²SCAN+rVV10 relaxed the slabs at a cutoff of 570 eV with a shifted 2×2 mesh, and their energies are single points with a Γ-centred 3×3 mesh. rev-vdW-DF2 and vdW-DF2 each relaxed the lowest structure and its references again, with no search of its own (so a looser form may be lower in it) and with the slab scaled to its own lattice, at 510 eV (570 for vdW-DF2). The free adsorbate is in a box, at Γ with 0.01 eV of smearing, relaxed from a conformer that the learned potential OrbMol chose. The DFT code's cutoffs are the middle of a smooth edge, and its single points have its search for lower electronic states. The slab's runs have no spin.", "slab": "The slab was cut from the bulk crystal, with 4 atomic layers. The lowest 2 are held at the bulk's places. Its cell has 32 Ni and 32 Al, and one adsorbate on one side, which is 1.08 per nm².", "search": "The learned potential PET-MAD with D3 and another learned potential proposed poses from 240 starts and 48 further moves. DFT took a few steps in 10 trials, and went on to relax 2. The search was for the whole molecule, and didn't look for its reactions, whose products may lie much lower. Starts were put in contact, so a barrier may lie between the gas and a structure here.", "known_errors": "Against 16 measured energies of NH₃ and small organic molecules on Cu, Ag, Au and Pt, r²SCAN+rVV10 failed our check. It missed them by 0.22 eV on average (31% of their mean), always binding too strongly, and changes between like cases by 0.22 eV (42%). The other methods' errors in the energies were 11% in rev-vdW-DF2, 34% in vdW-DF2 and 55% in RPBE (4 cases). None of those adsorbates had Si. Against the RPA on its own structures, on Cu, Ru, Mo and TiN, r²SCAN+rVV10 bound molecules more strongly by 0.42 eV on average (44%, in 38 cases), and atoms and radicals by 0.45 eV (12%, in 17). rev-vdW-DF2 did so by 21% and 13%. In 70 random cases, two searches that were at least as thorough as this one differed by over 0.05 eV in five (by up to 1.2 eV, or about 50%), and in a sixth only one of them found a minimum with the molecule whole. So a lower structure is missed in a few per cent or more. In 25 cases, 1.3 to 2 times the area moved the energy by 0.02 eV on average (1%), and 0.19 at most. On ten metallic faces two more held layers moved CO's and O's energies by 0.06 eV on average (2%), and by 0.13 at most.", "adsorption_energy_eV": {"r²SCAN+rVV10": -1.97, "rev-vdW-DF2": -1.64, "vdW-DF2": -0.27}, "agreement": "The 3 functionals agree on the sign. They span 1.70 eV, or 86% of r²SCAN+rVV10's value.", "log10_of_the_desorption_rate_per_s": {"about": "Only an estimate, which takes the binding energy for the barrier. Its prefactor of 1e16 per second is assumed, and could be off by two or three powers of ten. Each 0.1 eV of error in the energy is about another, and r²SCAN+rVV10 mostly binds too strongly, so the true rate is probably higher, and may lie outside the range. A reaction may come first.", "150 °C": {"r²SCAN+rVV10": -7, "range_over_the_functionals": [-7, 13]}, "300 °C": {"r²SCAN+rVV10": -1, "range_over_the_functionals": [-1, 14]}}, "in_r²SCAN+rVV10": {"geometry": {"about": "A bond here is a distance within 0.4 Å of the sum of two covalent radii, or 0.3 Å with H.", "binding": "Its Si is bonded to 2 Ni of the surface; 2 of its H are each bonded to 1 Ni of the surface; its N is bonded to 1 Al of the surface.", "bonds_to_the_surface": {"adsorbate Si (which had bonds to 3 H and 1 N) to surface Ni": {"ang": [2.26, 2.26], "bond_index_ICOBI": [0.27, 0.27]}, "adsorbate H (which had bonds to 1 Si) to surface Ni": {"ang": [1.54, 1.54], "bond_index_ICOBI": [0.24, 0.23]}, "adsorbate N (which had bonds to 2 C and 1 Si) to surface Al": {"ang": [2.13], "bond_index_ICOBI": [0.39]}}, "height_of_its_lowest_Si_over_the_outermost_Al_and_Ni_ang": 1.85, "its_most_changed_bonds_free_and_adsorbed_ang": {"Si–H": [[1.483, 1.747], [1.483, 1.743], [1.496, 1.489]], "Si–N": [[1.717, 1.826]], "C–N": [[1.45, 1.477], [1.45, 1.476]]}, "angles_free_and_adsorbed_deg": {"at its bonded N": [[112.9, 120.3, 120.3], [107.2, 116.7, 116.9]]}, "largest_move_in_the_slab_but_for_H_ang": {"Al": 0.25}, "shortest_distance_to_its_periodic_images_ang": 5.63}, "parts_of_the_energy_eV": {"straining_the_slab": 0.53, "straining_the_adsorbate": 2.1, "between_its_periodic_images_without_the_slab": 0.0, "joining_the_two_in_those_shapes": -4.6}, "rVV10's_term_within_the_whole_eV": -0.47, "bader_charges_e": {"net_on_the_adsorbate's_atoms": -0.39, "at_its_closest_bonds_before_and_after": {"adsorbate Si (which had bonds to 3 H and 1 N)": [2.9, 2.07], "adsorbate H (which had bonds to 1 Si)": [-0.7, -0.46], "surface Ni": [-1.81, -1.38], "adsorbate N (which had bonds to 2 C and 1 Si)": [-1.54, -1.6]}}, "dipole_of_the_free_adsorbate_debye": 1.03, "work_function_clean_and_covered_eV": [4.87, 3.74], "d_band_centre_of_the_clean_site_from_the_fermi_level_eV": {"Ni": -1.65}, "other_relaxed_structures": [{"binding": "It is split into C2H8NSi (bonded to the surface's Al and Ni) and H (bonded to the surface's Ni). Within the adsorbate 1 Si–H bond opened.", "energy_from_the_same_zero_eV": -1.82}], "structure": {"about": "In Å, from the slab's nearest atom, with z along the outward normal.", "cell_ang": [[11.43, 0.0, 0.0], [-5.715, 8.082, 0.0], [0.0, 0.0, 27.0]], "adsorbate": ["Si 1.43 -0.07 1.75", "H -0.30 -0.01 1.51", "H 3.15 -0.06 1.50", "H 1.44 0.76 2.98", "C 2.60 -2.32 2.98", "N 1.41 -1.83 2.25", "C 0.22 -2.31 2.98", "H 2.62 -3.41 2.94", "H 2.56 -2.00 4.03", "H 3.52 -1.94 2.54", "H 0.19 -3.40 2.95", "H 0.26 -1.98 4.02", "H -0.69 -1.92 2.53"], "nearest_atoms_of_the_slab": ["Ni 0.00 0.00 0.00", "Ni 2.85 -0.01 0.00", "Al 1.42 -2.22 0.16", "Al -1.47 -2.06 -0.09", "Al 4.32 -2.06 -0.09", "Al -1.46 2.02 -0.04", "Al 4.31 2.02 -0.05", "Al 1.42 2.10 -0.09", "Ni 5.75 -0.02 -0.22", "Ni -2.91 -0.02 -0.22", "Ni 2.88 -4.09 -0.24", "Ni -0.04 -4.09 -0.24", "Al 4.27 -0.02 -2.09", "Al -1.42 -0.02 -2.09", "Al 1.42 -0.01 -2.08"]}}, "as_the_other_functionals_relaxed_it": {"rev-vdW-DF2": {"lattice_longer_by_percent": 0.8, "bond_from_its_Si_to_Ni_ang": 2.28}, "vdW-DF2": {"lattice_longer_by_percent": 2.8, "bond_from_its_Si_to_Ni_ang": 2.35}}, "orbital_levels_from_the_vacuum_eV": {"about": "An empty level within 1.2 eV of the vacuum is left out.", "r²SCAN+rVV10": {"free_adsorbate": {"highest_filled": -5.36}}}, "runs_below": "They are those on the slab with its adsorbate, and any that ran out of memory. The references' had like inputs, and are left out with their warnings. The first steps were stopped after six on purpose, which the DFT code can call a failure.", "run_times": ["relaxations with a learned potential, and not DFT (77 atoms): 29 s on one shared H100.", "search for poses with the learned potential PET-MAD-S 1.6.0 and D3 (77 atoms): 709 s on 16 vCPUs (Intel Xeon).", "r²SCAN+rVV10 first steps from several poses in the DFT code, 3 runs (77 atoms): 407 to 1,221 s each on 8 vCPUs (AMD EPYC, Intel Xeon).", "r²SCAN+rVV10 relaxation (77 atoms): 160 s on 8 vCPUs (AMD EPYC).", "r²SCAN+rVV10 single point, 2 runs (77 atoms): 333 to 451 s each on 8 vCPUs (AMD EPYC).", "rev-vdW-DF2 relaxation (77 atoms): 82 s on 8 vCPUs (AMD EPYC).", "rev-vdW-DF2 single point (77 atoms): 101 s on 8 vCPUs (Intel Xeon).", "vdW-DF2 relaxation (77 atoms): 139 s on 8 vCPUs (AMD EPYC).", "vdW-DF2 single point (77 atoms): 103 s on 8 vCPUs (Intel Xeon)."]}